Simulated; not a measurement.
{"formula": "Zn3BeSe4", "space_group": "I-42m", "property": "point defect", "of": {"defect": "Dy on Zn's site", "site": ["Zn", "2a", 0, 0, 0]}, "method": {"name": "HSE06 supercell at one k-point, with the atoms held where r²SCAN left them after a search in PBEsol, and corrected for its size, with the 4f electrons of Dy held in the core, as many as Dy³⁺ has", "program": "VASP 6.6.1, with our DFT code for the band gap and the permittivities, and pydefect 0.10.1 for the correction", "known_error": "This sort of defect wasn't checked systematically, but donors' levels deeper than 0.1 eV were 0.3 eV from measured ones on average, and anion vacancies' 0.5 eV; any level at which the 4f shell of Dy gains or loses an electron is missing, and so is any charge that needs one."}, "notes": ["This Dy has its usual valence at a charge of +1, so at −1 the last electrons may be trapped on the host's atoms beside it. Only the nearest neighbours are listed, so longer bonds may be left out.", "The remaining notes are on the crystal's structure and ground state.", "The gap in r²SCAN is typically 20 to 30% too narrow, by our tests."], "caution": "Some of these results are doubtful; see the notes after them.", "structure": {"cell": {"a": 5.542, "c": 11.049}, "sites": [["Zn", "2a", 0, 0, 0], ["Zn", "4d", 0, 0.5, 0.25], ["Be", "2b", 0, 0, 0.5], ["Se", "8i", 0.2342, 0.2342, 0.3815]], "relaxed_in": "r²SCAN", "starting_structure": "a calculated one from the Alexandria database"}, "values": {"host_band_gap_eV": 2.98, "stable_charges": [1, -1], "further_charges_may_be_stable": true, "transition_levels": [{"charges": "+1/-1", "above_valence_band_eV": 2.87, "below_conduction_band_eV": 0.1}]}, "ground_state": {"method": "r²SCAN", "program": "our DFT code", "energy_above_hull_meV_per_atom": 10, "magnetic_order": "none"}, "notes_on_the_results": {"notes": ["Charges from +1 to −3 were calculated, in a supercell of 48 atoms whose images lie 10.4 Å apart. There, at one mean-value k-point, away from Γ, VASP relaxed 20 defect structures with PBEsol, and then, with r²SCAN, the best at each charge that the defect held. A relaxation stops, often at its first step in the second functional, once it is predicted to gain under 4 meV more in the first or 8 meV in the second, and that gain is counted. One that runs out of steps may have up to 50 meV left. The size correction (after Kumagai and Oba) uses a static permittivity of 9.0 to 9.1 by axis. Of two sites it is on the one that is lowest at a charge of +1, by 0.16 eV in PBEsol. Its other charges were started only there, and on another site its levels may differ.", "VASP then ran HSE06 on four of the defect's structures and on the perfect cell, with the atoms held. Those are the states that were stable in r²SCAN or might become so, and the hybrid hasn't tested any other charge. The valence-band top is the perfect cell's highest level, moved by r²SCAN's step from its k-point to the true top, and the gap of 3.0 eV is HSE06's by our DFT code.", "As the Fermi level rises through the gap, the defect's charge goes from +1 to −1. (+1/−1) lies 2.87 eV above the valence-band top and 0.10 eV below the conduction-band bottom. It takes more than one electron at once, but there the charge 0 lies 0.08 eV higher by a hydrogen-like estimate, so near that a negative U isn't shown.", "Counting from the valence-band top, the study from r²SCAN's energies, in the same gap, has (+1/−1) at 2.78 eV.", "At a charge of +1, it has 4 Se at 2.69 Å, where Zn had 4 Se at 2.46 Å. At a charge of −1, it has 4 Se at 2.70 to 2.81 Å and 2 Zn at 2.98 Å, where Zn had 4 Se at 2.46 Å, and 2 Zn atoms have moved 0.9 Å towards the defect's site.", "At a charge of −3 at least one starting structure didn't settle, or rearranged the whole cell, and is left out. The 4f electrons of Dy are held in the core, so any band edge, level or trapping that they would bring is left out.", "The level (+1/−1) lies so near the conduction-band bottom that the charge −1 may not be stable. HSE06 often makes so wide a gap too narrow, by a few tenths of an eV or, in the widest, by over 2 eV, so levels may lie further from one edge or both than is given, and one just inside the true gap may be missed."]}, "run_times": {"this_property": ["Our DFT code, r²SCAN single point (8 atoms, 75 k-points): 7 s on 4 vCPUs (AMD EPYC).", "Our DFT code, HSE06 single point (8 atoms, 75 k-points): 23 s on 16 vCPUs (AMD EPYC).", "Our DFT code, r²SCAN single point with band energies (8 atoms, 147 k-points, bands at 4 k-points): 8 s on 4 vCPUs (AMD EPYC).", "Our DFT code, r²SCAN DFPT Γ-point phonons, permittivity and Born charges with their ground state (8 atoms, 5×5×5 k-mesh, further k-points of its own for the field's response): 26 s on 16 vCPUs (AMD EPYC).", "pydefect, finite-size charge corrections, 29 runs: 1 to 4 s each on 4 vCPUs (AMD EPYC), summing to 70 s.", "Its runs, timed or not, include those on the perfect crystal, and the semilocal search for the defect's structures."]}}